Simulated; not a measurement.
{"formula": "C21H12Cl2N2O3", "space_group": "P-1", "property": "Bader charges", "method": {"name": "r²SCAN+rVV10, with Bader's analysis of the density", "program": "our DFT code", "known_error": "In our tests on over 100 crystals, our DFT code's and VASP's mean charges of an element differed by 0.01 e in the median, and by about 0.3 e at most, in perchlorates, where our DFT code's match a calculation with all the electrons."}, "notes": ["Sites are numbered by element in the order of the structure's list, and are given only where an element's atoms differ by 0.05 e or more.", "A Bader charge is not an oxidation state: in a salt it's usually smaller, and in an alloy it also counts how the atoms share the space.", "Our own script averages the atoms' charges, and gives any maximum of the density on a bond between two like atoms of a non-metal or metalloid to those atoms.", "The remaining notes are on the crystal's structure and ground state.", "In a crystal of molecules, the gap in r²SCAN+rVV10 was typically 35 to 45% narrower than by G₀W₀ in our tests."], "structure": {"cell": {"a": 7.217, "b": 8.774, "c": 14.608, "alpha": 74.91, "beta": 78.2, "gamma": 70.55}, "sites": [["C", "2i", -0.0069, 0.0926, 0.3025], ["C", "2i", 0.0136, 0.5755, 0.7531], ["C", "2i", 0.0749, 0.3155, 0.1827], ["C", "2i", 0.0904, 0.8031, 0.6329], ["C", "2i", 0.0781, 0.149, 0.212], ["C", "2i", 0.0933, 0.6397, 0.6608], ["C", "2i", 0.1746, 0.3788, 0.0898], ["C", "2i", 0.1966, 0.1706, 0.9895], ["C", "2i", 0.2679, 0.2741, 0.0198], ["C", "2i", 0.3085, 0.0065, 0.8652], ["C", "2i", 0.35, 0.2976, 0.3954], ["C", "2i", 0.3839, 0.0048, 0.4159], ["C", "2i", 0.38, 0.4421, 0.3408], ["C", "2i", 0.4269, -0.0041, 0.7713], ["C", "2i", 0.4174, 0.152, 0.3587], ["C", "2i", 0.4533, 0.695, 0.7909], ["C", "2i", 0.4442, 0.8621, 0.3819], ["C", "2i", 0.4518, 0.2711, 0.9609], ["C", "2i", 0.4637, 0.1372, 0.7123], ["C", "2i", 0.4828, 0.846, 0.7366], ["C", "2i", 0.4795, 0.4444, 0.2473], ["H", "2i", 0.0622, 0.595, 0.1586], ["H", "2i", 0.061, 0.1368, 0.0109], ["H", "2i", 0.1496, 0.8489, 0.5606], ["H", "2i", 0.1514, 0.0634, 0.1651], ["H", "2i", 0.2707, 0.2916, 0.4673], ["H", "2i", 0.3111, 0.0085, 0.4883], ["H", "2i", 0.3249, 0.5547, 0.3683], ["H", "2i", 0.3763, 0.6888, 0.8629], ["H", "2i", 0.4134, 0.2507, 0.7381], ["H", "2i", 0.4213, 0.7488, 0.427], ["H", "2i", 0.4436, 0.6662, 0.0366], ["H", "2i", 0.4983, 0.4409, 0.7956], ["O", "2i", 0.0195, 0.4174, 0.7769], ["O", "2i", 0.1871, 0.933, 0.9018], ["O", "2i", 0.1886, 0.5221, 0.0691], ["N", "2i", 0.3316, 0.1155, 0.9167], ["N", "2i", 0.4919, 0.1735, 0.9], ["Cl", "2i", -0.0074, 0.8881, 0.3382], ["Cl", "2i", 0.1909, 0.5121, 0.5798]], "relaxed_in": "r²SCAN+rVV10", "starting_structure": "a measured one from the Crystallography Open Database"}, "values": {"mean_charges_e": {"C": 0.19, "H": 0.14, "O": -1.19, "N": -0.81, "Cl": -0.23}, "charges_of_unlike_sites_e": {"C1": 0.08, "C2": 0.68, "C3": -0.01, "C4": 0.06, "C5": 0.04, "C6": 0.09, "C7": 0.96, "C8": 0.41, "C9": -0.01, "C10": 1.41, "C11": -0.04, "C12": -0.05, "C13": -0.03, "C14": -0.01, "C15": -0.01, "C16": -0.03, "C17": -0.01, "C18": 0.55, "C19": 0.0, "C20": -0.01, "C21": -0.04, "H1": 0.65, "H2": 0.2, "H3": 0.09, "H4": 0.12, "H5": 0.05, "H6": 0.05, "H7": 0.06, "H8": 0.08, "H9": 0.09, "H10": 0.06, "H11": 0.13, "H12": 0.07, "N1": -0.9, "N2": -0.73}, "mean_basin_volumes_Å3": {"C": 9.6, "H": 5.8, "O": 17.5, "N": 12.3, "Cl": 30.8}}, "ground_state": {"method": "r²SCAN+rVV10", "program": "our DFT code", "energy_above_hull_meV_per_atom": 315, "magnetic_order": "none"}, "run_times": {"this_property": ["Our DFT code, r²SCAN+rVV10 single point with Bader charges (80 atoms, 48 k-points): 81 s on 16 vCPUs (Intel Xeon)."]}}